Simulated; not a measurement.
{"conductor": "Mo2N (fcc metal with ordered N in half of its octahedral holes)", "space_group": "I4_1/amd (141)", "shape": "a free-standing wire along [110]", "atoms_in_the_bare_cut's_repeat": "Mo6N3", "nominal_diameter_nm_at_r²SCAN's_lattice": 0.48, "series": ["The wires of Mo2N (fcc metal with ordered N in half of its octahedral holes) along [110]"], "about": "The ballistic conductance counts the channels that are open along the current, with the atoms at rest. It's the most that this perfect periodic structure could pass, with ideal contacts, and isn't a resistivity: a real line conducts far less once it's longer than a mean free path, and roughness can scatter its surface's states most.", "method": "Plane-wave PAW DFT in VASP, in r²SCAN, PBEsol, RPBE and PBEsol+SOC, at 450 eV, with the datasets N and Mo_pv, about 11 Å of vacuum and no dipole correction. The structure is r²SCAN's, and in PBEsol and RPBE it's scaled evenly to that method's own bulk volume, without being relaxed again. PBEsol+SOC adds spin–orbit coupling to PBEsol's converged potential, without further self-consistency. The self-consistent run, which gives the work function, has a Gaussian smearing of 0.06 eV, and k-points that span 60 Å or more. In its fixed potential we took the bands and their slopes at 44 k-points in r²SCAN, on a mesh that is 4 times as fine near the Fermi level. Our own script then continued each level linearly across its cell of that mesh, found the chemical potential at 300 K, and averaged the number of open channels over the electrons' energies. The bulk's values are calculated likewise, along the same direction. The nominal diameter and cross-section are those of a cylinder that holds the conductor's atoms at the bulk's mean volume for an atom. The excess energy is at 0 K, over as much of the bulk crystal as its atoms make. 1 fΩ m² is 10⁻¹⁵ Ω m², and one quantum is 77.5 µS.", "structure_found_by": "Of the round cuts of about this diameter through the crystal, we took the one that breaks the fewest bonds for its girth and keeps near the formula, by a count of bonds and not by DFT. It keeps r²SCAN's bulk lattice along its axis, in the shortest repeat. PBEsol relaxed all its atoms, both as cut and from a shaken start with no symmetry. The shaken one ended 0.073 eV lower, and r²SCAN then relaxed that. Longer repeats and other packings weren't searched, so it needn't be the lowest form, and a real wire might reconstruct or break up. r²SCAN's relaxation has 0.1 eV of smearing, and k-points that span 80 Å or more. With those it also tried a start with parallel moments and one with mixed signs. The cell is 0.015 eV lower with moments, so it was relaxed again with them. r²SCAN's final run at that structure had a largest moment of 0.18 μB and a conductance along [110] of 0.432 per fΩ m². It started from the relaxation's moments on the atoms, which needn't restart the relaxation's state. Another start ended 16 meV lower, with a largest moment of 0.41 μB and a conductance along [110] of 0.0388 per fΩ m². We then relaxed it once more, from that other start, with the final run's settings, and with each stage taking the last one's density. It then lay 53 meV below the first of those two states. The results are all at this last structure, where the other methods start from its moments, and take a start from larger ones only if it ends over 3 meV lower. Another magnetic order may be lower still.", "tests": "Our sums gave free electrons' exact conductance within 1% in one, two and three dimensions, but they can miscount at a node or a small gap, usually upwards, unless the mesh there is very fine. Several metals' bulk conductances are within about 1% of those that a second code, our DFT code, gave by another method, and CoSi's and CuAl2's within 3%. A finer mesh moved most tested bulks' by at most about 1%. In six wires, of Cu, Ru, Mo, NiAl, CoSi and NbAs, a cutoff of 600 eV, 5 Å more vacuum or denser k-points in the self-consistent run moved r²SCAN's conductance by at most 1.3%, its excess energy by 0.2% and its work function by 0.09 eV (2%). Two other settings matter more. ", "lab_check": "The conductance hasn't been checked against measurements. The work functions missed our check, on 24 clean faces of ten elements, in films of 1.5 nm or more, against Derry, Kern and Worth's recommended values (as arXiv:1902.07811 quotes them). On average r²SCAN's were 0.28 eV (5.9%) off, PBEsol's 0.20 eV (4.2%) and RPBE's 0.41 eV (8.7%), mostly too low, where our mark was 5%. Their changes between faces were 38 to 43% off, against a mark of 35%, though about 89% had the right sign.", "doubts": ["Some of these results are doubtful; see the notes after them."], "results": {"r²SCAN": {"ballistic_conductance_along": {"[110]": {"in_quanta_of_2e2_over_h": 0.0057, "per_area_of_the_cross_section_per_fOhm_m2": 0.0025, "the_bulk's_per_fOhm_m2": 0.902, "over_the_bulk's": 0.0027, "quanta_with_the_chemical_potential_shifted_by_eV": {"-0.2": 1.06, "-0.1": 0.129, "+0.1": 0.0982, "+0.2": 0.465}, "conductivity_over_the_bulk's_if_all_states_had_one_lifetime": 0.0007}}, "gap_eV": 0.27, "density_of_states_at_the_chemical_potential_per_eV_and_atom_of_the_conductor": 0.0068, "the_bulk's_density_of_states": 0.662, "work_function_eV": 3.83, "excess_energy_eV_per_atom": 1.539, "excess_energy_per_nominal_surface_J_m2": 2.46, "moments_in_the_atoms'_spheres_muB": {"least": -0.55, "most": 0.39, "sum": 0.48}}, "PBEsol": {"lengths_scaled_by": 0.9936, "ballistic_conductance_along": {"[110]": {"in_quanta_of_2e2_over_h": 1.01, "per_area_of_the_cross_section_per_fOhm_m2": 0.442, "the_bulk's_per_fOhm_m2": 0.935, "over_the_bulk's": 0.473, "quanta_with_the_chemical_potential_shifted_by_eV": {"-0.2": 1.76, "-0.1": 1.37, "+0.1": 0.82, "+0.2": 0.123}, "conductivity_over_the_bulk's_if_all_states_had_one_lifetime": 0.333}}, "density_of_states_at_the_chemical_potential_per_eV_and_atom_of_the_conductor": 0.327, "the_bulk's_density_of_states": 0.718, "work_function_eV": 3.88, "excess_energy_eV_per_atom": 1.664, "excess_energy_per_nominal_surface_J_m2": 2.69, "moments_in_the_atoms'_spheres_muB": "none"}, "RPBE": {"lengths_scaled_by": 1.0072, "ballistic_conductance_along": {"[110]": {"in_quanta_of_2e2_over_h": 0.999, "per_area_of_the_cross_section_per_fOhm_m2": 0.427, "the_bulk's_per_fOhm_m2": 0.903, "over_the_bulk's": 0.472, "quanta_with_the_chemical_potential_shifted_by_eV": {"-0.2": 1.62, "-0.1": 1.3, "+0.1": 0.754, "+0.2": 0.194}, "percent_in_the_up_spin": 50, "conductivity_over_the_bulk's_if_all_states_had_one_lifetime": 0.327}}, "density_of_states_at_the_chemical_potential_per_eV_and_atom_of_the_conductor": 0.361, "the_bulk's_density_of_states": 0.756, "work_function_eV": 3.69, "excess_energy_eV_per_atom": 1.271, "excess_energy_per_nominal_surface_J_m2": 2.0, "moments_in_the_atoms'_spheres_muB": {"least": -0.05, "most": 0.05, "sum": 0.04}}, "PBEsol+SOC": {"lengths_scaled_by": 0.9936, "ballistic_conductance_along": {"[110]": {"in_quanta_of_2e2_over_h": 1.01, "per_area_of_the_cross_section_per_fOhm_m2": 0.442, "the_bulk's_per_fOhm_m2": 0.92, "over_the_bulk's": 0.481, "quanta_with_the_chemical_potential_shifted_by_eV": {"-0.2": 1.74, "-0.1": 1.37, "+0.1": 0.843, "+0.2": 0.142}, "conductivity_over_the_bulk's_if_all_states_had_one_lifetime": 0.34}}, "density_of_states_at_the_chemical_potential_per_eV_and_atom_of_the_conductor": 0.332, "the_bulk's_density_of_states": 0.723}}, "agreement_on_the_conductance_per_area": {"[110]": {"range_across_methods_as_percent_of_their_mean": 134, "it_is": "below the bulk's in every method"}}, "inside_the_wire": {"about": "In r²SCAN.", "a_bond_joins_atoms_of_the_ideal_cut_within_A": 2.51, "percent_of_the_bulk's_bonds_lost": 39, "mean_change_in_a_bond's_length_percent": -0.6, "widest_distance_across_between_nuclei_A": 3.3, "percent_of_atoms_that_lost_a_bond": 89}, "structure_in_r²SCAN": {"repeat_A": [[6.0179, 0.0, 0.0]], "currents'_directions": {"[110]": [1.0, 0.0, 0.0]}, "atoms_A": [["N", -0.022, 3.741, 4.676], ["Mo", 2.993, 3.595, 7.33], ["Mo", 0.159, 3.523, 7.5], ["Mo", 4.24, 4.469, 5.361], ["Mo", 1.762, 2.889, 5.381], ["Mo", 1.197, 5.128, 5.727], ["Mo", 4.831, 2.301, 5.744], ["N", 1.466, 5.038, 7.578], ["N", 4.574, 2.45, 7.737]], "their_moments_muB": [-0.01, -0.02, -0.55, 0.04, 0.26, 0.38, 0.39, 0.0, -0.01]}, "notes_on_the_results": {"doubts": ["An atom moved by 0.8 Å from the ideal cut, so this has partly rebuilt itself, and may no longer have the named faces or the crystal's packing.", "It has moments in r²SCAN, unlike the bulk in these runs. r²SCAN tends to overestimate a metal's moments, so they may be too large or spurious.", "The methods differ by over half on the largest moment, which is part of their spread.", "In r²SCAN two starts ended in different states of the spins, and this is the lowest that we found.", "In r²SCAN it has a gap, so only thermal carriers conduct, and their number is very unsure, as these functionals usually underestimate gaps. The work function is then counted from within that gap."]}, "run_times": ["r²SCAN relaxation of a bulk crystal, in VASP, 2 runs (6 atoms): 100 to 253 s each on 16 vCPUs (AMD EPYC).", "r²SCAN bands of a bulk crystal, in VASP (6 atoms): 854 s on 32 vCPUs (AMD EPYC).", "PBEsol relaxation of a bulk crystal, in VASP, 2 runs (6 atoms): 68 to 248 s each on 16 vCPUs (AMD EPYC).", "PBEsol bands of a bulk crystal, in VASP (6 atoms): 453 s on 32 vCPUs (AMD EPYC).", "RPBE relaxation of a bulk crystal, in VASP, 2 runs (6 atoms): 70 to 256 s each on 16 vCPUs (AMD EPYC).", "RPBE bands of a bulk crystal, in VASP (6 atoms): 467 s on 32 vCPUs (AMD EPYC).", "PBEsol bands with spin–orbit coupling of a bulk crystal, in VASP (6 atoms): 1,297 s on 32 vCPUs (AMD EPYC).", "PBEsol relaxation of a wire, in VASP, which ended unfinished (9 atoms): 482 s on 16 vCPUs (AMD EPYC).", "PBEsol relaxation of a wire, in VASP, 2 runs (9 atoms): 91 to 195 s each on 16 vCPUs (AMD EPYC, Intel Xeon).", "r²SCAN relaxation of a wire, in VASP, 2 runs (9 atoms): 465 to 806 s each on 16 vCPUs (AMD EPYC).", "r²SCAN single point of a wire, in VASP, 5 runs (9 atoms): 190 to 735 s each on 16 vCPUs (AMD EPYC, Intel Xeon).", "r²SCAN bands of a wire, in VASP, 2 runs (9 atoms): 1,847 to 2,387 s each on 16 vCPUs (AMD EPYC, Intel Xeon).", "r²SCAN single point of a bulk crystal, in VASP (6 atoms): 238 s on 16 vCPUs (Intel Xeon).", "PBEsol bands of a wire, in VASP, 2 runs (9 atoms): 757 to 768 s each on 16 vCPUs (AMD EPYC, Intel Xeon).", "PBEsol single point of a wire, in VASP, 2 runs (9 atoms): 92 to 147 s each on 16 vCPUs (AMD EPYC, Intel Xeon).", "PBEsol single point of a bulk crystal, in VASP (6 atoms): 113 s on 16 vCPUs (AMD EPYC).", "RPBE bands of a wire, in VASP, 2 runs (9 atoms): 449 to 630 s each on 16 vCPUs (AMD EPYC).", "RPBE single point of a wire, in VASP, 2 runs (9 atoms): 65 to 148 s each on 16 vCPUs (AMD EPYC).", "RPBE single point of a bulk crystal, in VASP (6 atoms): 97 s on 16 vCPUs (AMD EPYC).", "PBEsol bands with spin–orbit coupling of a wire, in VASP, 2 runs (9 atoms): 1,296 to 1,321 s each on 16 vCPUs (AMD EPYC, Intel Xeon).", "r²SCAN relaxation and then bands of a wire, in VASP (9 atoms): 3,793 s on 16 vCPUs (AMD EPYC)."]}